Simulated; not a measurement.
{"formula": "Eu3S4", "space_group": "I-43d", "property": "relaxed structure and ground state", "method": {"name": "r²SCAN", "program": "dft", "in_general": "The crystal is relaxed with density functional theory in a plane-wave PAW code, using r²SCAN, a meta-GGA functional, with spin. DFT starts from a learned potential's guess (PET-MAD or PET-OMat) where that lies near the starting structure, and from the starting structure too where the guess goes far. A few collinear magnetic orders are tried wherever a moment survives, and the relaxation keeps the starting symmetry unless such an order lowers it. All this is at 0 K, for perfectly ordered crystals, without zero-point energy, spin–orbit coupling, a Hubbard U or long-range dispersion forces.", "caveats": ["r²SCAN can make the volume of a compound of divalent Eu 5% too small. It also binds trivalent Eu too weakly, by about 0.6 eV for each Eu atom beyond its usual error, in our test against measurement.", "The ground state's runs didn't search the filling of the open d or f shell, so a state of lower energy, perhaps with a gap, may have been missed."]}, "notes": ["r²SCAN can make the volume of a compound of divalent Eu 5% too small. It also binds trivalent Eu too weakly, by about 0.6 eV for each Eu atom beyond its usual error, in our test against measurement."], "structure": {"cell": {"a": 8.576}, "sites": [["Eu", "12a", 0.375, 0, 0.25], ["S", "16c", 0.0724, 0.0724, 0.0724]], "relaxed_in": "r²SCAN", "starting_structure": "a measured one from the Crystallography Open Database", "before_relaxation": {"space_group": "I-43d", "cell": {"a": 8.527}, "sites": [["Eu", "12a", 0.375, 0, 0.25], ["S", "16c", 0.0721, 0.0721, 0.0721]]}}, "values": {"volume_Å3_per_atom": 22.53, "density_g_per_cm3": 6.15, "formation_energy_eV_per_atom": -2.19, "cohesive_energy_eV_per_atom": 4.81, "band_gap_eV": 0.0, "magnetic_order": "ferromagnetic", "net_spin_moment_μB_per_formula_unit": 19.0, "largest_atomic_spin_moment_μB": 6.47}, "measured": ["Measured at an unlisted temperature: a = 8.527 Å (Palazzi and Jaulmes, Materials Research Bulletin 13, 1153, 1978; COD 1525042). The relaxed volume is 1.7% larger. In the measured cell, the relaxed fractional coordinates put every atom within 0.01 Å of its measured place."], "notes_on_the_results": {"notes": ["Relaxed Eu₃S₄: space group I-43d, 14 atoms in the primitive cell, 22.53 Å³ per atom, 6.15 g/cm³", "Neighbours: Eu has 8 S (4 at 2.87 and 4 at 3.07 Å). S has 6 Eu (3 at 2.87 and 3 at 3.07 Å).", "Formation energy: −2.190 eV per atom, from distorted bcc Eu (space group Cmme, antiferromagnetic in r²SCAN) and orthorhombic S₈ (space group Fddd).", "Magnetism: ferromagnetic, with a net moment of 19.00 μB per formula unit (μ₀M = 1.404 T). The pairs that S bridges at over 140° are Eu–S–Eu at 5.87 Å (162°). The moments within atomic spheres, whose radii are about 0.4 of each atom's shortest bond and so grow with it, are Eu 6.47, S −0.19 μB.", "This is the lowest state found from 13 collinear starts. On the structure relaxed from parallel spins, rougher runs with fewer k-points give the states these energies in meV per Eu, by the share of Eu–Eu pairs that are opposed: parallel, 0; half at 4.01 Å, half at 4.79 Å and half at 5.87 Å, +25; half at 4.01 Å, all at 4.79 Å and half at 5.87 Å, +27; 2/3 at 4.01 Å, half at 4.79 Å and 1/3 at 5.87 Å, +28. With each relaxed and with the full k-points, the best other state lies 25 meV per Eu higher. The list leaves out further states, from +35 up.", "Band gap (r²SCAN): none, as the valence and conduction bands overlap, by at least 0.14 eV. The density of states at the Fermi level, averaged over about 0.1 eV, is 1.49 per eV per atom. Its spin polarisation is 100%, in favour of the majority spin. It is a half-metal: the minority spin has a gap of 3.32 eV, with the Fermi level 0.54 eV above the gap's lower edge. But r²SCAN puts europium's filled 4f states too high, which often closes a gap, and makes what is said of the two spins unreliable. The electrons here nearly fill whole bands, so the real crystal may well be a semiconductor."], "on_the_method": {"caveats": ["The density of states at the Fermi level, averaged over about 0.1 eV, is 1.49 per eV per atom. Its spin polarisation is 100%, in favour of the majority spin. It is a half-metal: the minority spin has a gap of 3.32 eV, with the Fermi level 0.54 eV above the gap's lower edge. But r²SCAN puts europium's filled 4f states too high, which often closes a gap, and makes what is said of the two spins unreliable."]}}, "run_times": {"this_calculation": ["r²SCAN single point, 9 runs (14 atoms, spin-polarised): from 20 s (3×3×3 k-mesh) to 87 s (256 k-points) on 4 vCPUs (AMD EPYC), summing to 8.0 min.", "r²SCAN single point (14 atoms, 7×7×7 k-mesh, spin-polarised): 22 s on 16 vCPUs (AMD EPYC).", "r²SCAN relaxation (14 atoms, 5×5×5 k-mesh, spin-polarised, 4 steps): 39 s on 16 vCPUs (AMD EPYC).", "r²SCAN single point, 4 runs (spin-polarised): from 9 s (14 atoms, 5×5×5 k-mesh, light settings) to 91 s (28 atoms, 64 k-points, light settings) on 16 vCPUs (AMD EPYC), summing to 3.5 min.", "r²SCAN single point, 6 runs (14 atoms, 32 k-points, spin-polarised, light settings): 13 to 26 s each on 4 vCPUs (AMD EPYC), summing to 2.2 min.", "r²SCAN relaxation (28 atoms, 128 k-points, spin-polarised, 5 steps): 4.4 min on 16 vCPUs (AMD EPYC).", "r²SCAN single point with band energies, 2 runs (14 atoms, 256 k-points, bands at 47 k-points, spin-polarised): 39 to 42 s each on 16 vCPUs (AMD EPYC).", "r²SCAN single point with band energies (14 atoms, 256 k-points, bands at 2 k-points, spin-polarised): 1.7 min on 4 vCPUs (AMD EPYC).", "Together these used 3.5 vCPU-hours."]}}